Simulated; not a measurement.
{"formula": "Sr8CoMn2N8", "space_group": "C2/m", "property": "relaxed structure and formation energy", "method": {"name": "r²SCAN", "program": "dft", "known_error": "On magnetic metals in our tests, it missed measured formation enthalpies by 0.08 eV per atom and volumes by 2% on average. Its competing phases and elements may have used any of our builds. Put on one zero, their energies agreed within 0.13 meV per atom in nine of ten, but about one magnetic run in fifty ended in another state."}, "notes": ["A learned potential took the relaxation's first steps, and DFT finished it. No distortion of lower symmetry was looked for, except any that an order of spins or orbitals brings, so the crystal may be unstable against one.", "The hull is built from a list of measured and predicted phases of these elements, in the same method. Most of those were relaxed by a learned potential and then loosely by DFT, which in a few left the potential's cell as it was.", "In our tests the cohesive energies of 22 transition metals missed by 0.4 eV per atom on average, and a compound carries its elements' errors in proportion.", "The states at the Fermi level are averaged over about 0.1 eV.", "A label such as Sr1 counts that element's sites, in the structure's order.", "Our list of phases has no other structure of this formula, so none was compared.", "r²SCAN can give a metal moments that are too large, or that the real one lacks, and can choose the wrong order."], "caution": "Some of these results are doubtful; see the notes after them.", "values": {"formation_energy_eV_per_atom": -0.854, "energy_above_hull_meV_per_atom": 0, "cohesive_energy_eV_per_atom": 4.21, "band_gap_eV": 0.0, "states_at_fermi_level_per_eV_per_atom": 0.22, "unenhanced_sommerfeld_coefficient_mJ_per_K2_per_mol_of_atoms": 0.51, "density_g_per_cm3": 4.58, "volume_Å3_per_atom": 18.73, "magnetic_order": "ferrimagnetic", "kind_of_order_is_decided_in_this_method": false, "net_moment_μB_per_formula_unit": 1.0, "dimensions_of_bonding": 3, "is_polar": false, "nearest_neighbours_Å": {"Mn–N": 1.7, "Co–N": 1.78, "Sr–N": 2.51}, "neighbours": {"Sr1": "5 N at 2.51 to 3.04 Å [SrN₅ square pyramid]", "Sr2, Sr3 and Sr4": "5 N at 2.61 to 2.85 Å", "Co": "2 N at 1.78 Å (180° apart)", "Mn": "3 N (1 at 1.70, 1 at 1.74 and 1 at 1.78 Å) [MnN₃ trigonal plane]", "N1": "1 Co at 1.78 Å and 5 Sr (4 at 2.51 to 2.66 and 1 at 3.04 Å)", "N2, N3 and N4": "1 Mn at 1.70 to 1.78 Å and 5 Sr at 2.61 to 2.85 Å"}, "shortest_distances_of_other_pairs_Å": {"Sr–Mn": 3.07, "Sr–Co": 3.14, "Sr–Sr": 3.6}, "lowest_mixture_of_other_formulas": [{"formula": "Sr3MnN3", "space_group": "P6_3/m", "share_of_atoms": 0.737, "formation_energy_eV_per_atom": -0.883, "structure_is_from": "the Materials Project"}, {"formula": "Sr2CoN2", "space_group": "I4/mmm", "share_of_atoms": 0.263, "formation_energy_eV_per_atom": -0.685, "structure_is_from": "the Materials Project"}], "energy_above_that_mixture_meV_per_atom": -23}, "structure": {"cell": {"a": 18.62, "b": 5.307, "c": 7.473, "beta": 105.44}, "sites": [["Sr", "4i", 0.0969, 0, 0.4656], ["Sr", "4i", 0.1649, 0, 0.97], ["Sr", "4i", 0.2993, 0, 0.6925], ["Sr", "4i", 0.4735, 0, 0.2408], ["Co", "2a", 0, 0, 0], ["Mn", "4i", 0.3128, 0, 0.2918], ["N", "4i", 0.0238, 0, 0.7842], ["N", "4i", 0.2246, 0, 0.3297], ["N", "4i", 0.3238, 0, 0.0724], ["N", "4i", 0.3925, 0, 0.4854]], "relaxed_in": "r²SCAN", "before_relaxation": {"source": "a guess, made by putting other elements into another crystal's structure, and relaxing or resizing it with learned potentials", "space_group": "C2/m", "cell": {"a": 18.744, "b": 5.317, "c": 7.507, "beta": 105.8}, "sites": [["Sr", "4i", 0.0962, 0, 0.4615], ["Sr", "4i", 0.1658, 0, 0.9697], ["Sr", "4i", 0.2986, 0, 0.6907], ["Sr", "4i", 0.4718, 0, 0.2386], ["Co", "2a", 0, 0, 0], ["Mn", "4i", 0.3126, 0, 0.2917], ["N", "4i", 0.0256, 0, 0.7871], ["N", "4i", 0.2245, 0, 0.3294], ["N", "4i", 0.3234, 0, 0.072], ["N", "4i", 0.3925, 0, 0.4866]]}}, "notes_on_the_results": {"notes": ["Through its 5 N, each Sr shares edges with 6 to 7 Sr and 0 to 1 Mn, and corners with 6 to 8 Sr (Sr–N–Sr 80 to 174°) and 1 to 3 Mn. Through its 3 N, Mn shares edges with 3 Sr, and corners with 9 Sr. That count leaves out Co.", "The formation energy is relative to fcc Sr (ferromagnetic in r²SCAN, unlike the real metal; the moments lower that metal by about 8 meV per Sr atom), ferromagnetic fcc Co (lower in r²SCAN than its usual form), antiferromagnetic δ-Mn (lower in r²SCAN than its usual form) and N₂ molecules.", "The relaxed crystal is itself among the listed phases, one built by analogy with a form of Sr₈Mn₂FeN₈.", "The magnetic order is undecided, since the lowest states are too close to rank with confidence.", "Without a U, r²SCAN may turn an insulating nitride with moments into a metal: in our tests HSE06 opened a gap of over 0.3 eV in 12 of 40 such metals."]}, "run_times": {"relaxation_and_ground_state": ["The learned potential PET-OMat, first guess at the structure, which DFT may not use (19 atoms): 7 s on 4 vCPUs (AMD EPYC).", "r²SCAN single point (19 atoms, 36 k-points, spin-polarised): 25 s on 4 vCPUs (AMD EPYC).", "r²SCAN single point, 31 runs: from 8 s (19 atoms, 144 k-points, light settings) to 85 s (76 atoms, 36 k-points, spin-polarised, light settings) on 16 vCPUs (AMD EPYC), summing to 17 min.", "r²SCAN relaxation, 3 runs (spin-polarised, 5 steps): from 30 s (19 atoms, 135 k-points) to 46 s (38 atoms, 60 k-points) on 16 vCPUs (AMD EPYC), summing to 1.9 min.", "r²SCAN single point with band energies, 2 runs (19 atoms, 288 k-points, spin-polarised): 46 s (bands at 22 k-points) and 59 s (bands at 193 k-points) on 16 vCPUs (AMD EPYC).", "Together these used 5.5 vCPU-hours."]}}